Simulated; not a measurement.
{"formula": "VSe3", "space_group": "P2_1/m", "property": "lattice thermal conductivity", "of": {"temperature_K": 600}, "method": {"name": "the phonons' Boltzmann equation with three-phonon, four-phonon and isotope scattering but none by electrons or spins, and wave-like tunnelling between branches, on forces from r²SCAN+rVV10", "program": "The DFT code, phono3py 4.13 and FourPhonon 1.3, with our own scripts for the force constants", "known_error": "In our test on six metals, against the lattice's part in published calculations that have the electrons' scattering, three came within 15% and three were about 2 to 4 times too high, and four carbides and nitrides that we checked for their high values were 4 to 9 times too high."}, "notes": ["The conductivity is a mean over directions, for the perfect lattice as it is at 0 K, whether or not that survives to this temperature.", "The force constants were fitted to the forces in 46 randomly displaced supercells, without the long-range forces of Born charges, which need a gap.", "Across weak bonds the value is the least sure: in three layered crystals, other random supercells moved it by 11 to 24%, and the ratio of the best direction to the worst by up to 37%.", "The strongest bonds set the cubic forces' share, which says little of a loosely held atom.", "The carriers' medians are weighted by the heat that each mode carries, and that of the free path needn't be the product of the other two. These medians follow whichever modes still carry the heat, so more scattering can raise them.", "The carriers' speed along a direction is only its part that way, and the figures that name no direction are of the mean.", "Branches are counted from the lowest at each wavevector.", "The phonons' mesh has 425 wavevectors, and a listed mode's share of the heat is that of all its equivalent wavevectors together. The modes nearest Γ also stand for the longer waves that the mesh misses, so their shares, and those of the lowest frequencies, depend on the mesh.", "Tunnelling between branches is in the conductivity, and is left out of the shares of the heat and of the medians.", "An element's sites are numbered in the order in which the structure lists them.", "The heat capacity and the diffusivity too are the vibrations' alone.", "The supercells' electrons are smeared by 0.2 eV, which weakens any anomaly that comes from the Fermi surface.", "Wavevectors q are in the reciprocal axes of the conventional cell.", "The remaining notes are on the crystal's structure and ground state.", "A non-collinear magnetic order, of which none was calculated, may be lower.", "Without a U, r²SCAN+rVV10 can turn an insulating sulfide or selenide with moments into a metal, as r²SCAN did GaV₄S₈ in our tests, though most such metals had no gap in HSE06 either.", "r²SCAN+rVV10 can give a metal moments that are too large, or that the real one lacks, and can choose the wrong order."], "caution": "Some of these results are doubtful; see the notes after them.", "values": {"conductivity_W_per_m_K": 1.7, "conductivity_by_axis_W_per_m_K": {"a": 0.46, "b": 3.9, "c": 0.59}, "principal_conductivities_W_per_m_K": [0.42, 0.72, 3.9], "isotopically_pure_conductivity_W_per_m_K": 1.7, "conductivity_in_100_nm_grains_W_per_m_K": 1.4, "conductivity_by_axis_within_one_100_nm_grain_W_per_m_K": {"a": 0.36, "b": 3.3, "c": 0.41}, "frequency_below_which_heat_is_carried_in_100_nm_grains_cm-1": {"50%": 48, "90%": 111}, "percent_of_heat_by_the_lowest_three_branches_in_100_nm_grains": 49, "lattice_thermal_diffusivity_mm2_per_s": 0.89, "isochoric_heat_capacity_MJ_per_m3_K": 1.87, "heat_carriers": {"median_free_path_nm": 16, "median_speed_km_per_s": 1.9, "median_lifetime_ps": 6.6, "percent_of_heat_capacity_that_carries_half_the_heat": 1.3}, "heat_carriers_along_the_best_direction": {"median_speed_km_per_s": 1.8, "median_lifetime_ps": 5.5, "percent_of_heat_capacity_that_carries_half_the_heat": 1.8}, "heat_carriers_along_the_worst_direction": {"median_speed_km_per_s": 1.1, "median_lifetime_ps": 18, "percent_of_heat_capacity_that_carries_half_the_heat": 0.1}, "frequency_below_which_heat_is_carried_cm-1": {"50%": 41, "90%": 109}, "percent_of_heat_by_frequency_cm-1": {"0 to 20": 18, "20 to 40": 31, "40 to 60": 20, "60 to 80": 8, "80 to 100": 10, "100 to 120": 9, "over 120": 5}, "percent_of_heat_by_branch": {"1": 20, "2": 16, "3": 20, "4": 9, "5": 6, "6": 3, "7 to 48": 26}, "modes_that_carry_the_most_heat": [{"branch": 3, "at": "q = (0, 1/17, 1/5)", "equivalent_wavevectors": 4, "frequency_cm-1": 27, "speed_km_per_s": 3.4, "lifetime_ps": 17, "percent_of_heat": 2.5}, {"branch": 3, "at": "q = (0, 1/17, 0)", "equivalent_wavevectors": 2, "frequency_cm-1": 24, "speed_km_per_s": 4.2, "lifetime_ps": 22, "percent_of_heat": 2.4}, {"branch": 3, "at": "q = (1/5, 1/17, 0)", "equivalent_wavevectors": 4, "frequency_cm-1": 29, "speed_km_per_s": 3.5, "lifetime_ps": 13, "percent_of_heat": 2.1}, {"branch": 3, "at": "q = (1/5, 1/17, −1/5)", "equivalent_wavevectors": 4, "frequency_cm-1": 29, "speed_km_per_s": 3.4, "lifetime_ps": 12, "percent_of_heat": 1.7}, {"branch": 1, "at": "q = (1/5, 0, 0)", "equivalent_wavevectors": 2, "frequency_cm-1": 12, "speed_km_per_s": 2.4, "lifetime_ps": 36, "percent_of_heat": 1.6}, {"branch": 1, "at": "q = (1/5, 0, −1/5)", "equivalent_wavevectors": 2, "frequency_cm-1": 12, "speed_km_per_s": 2.4, "lifetime_ps": 34, "percent_of_heat": 1.6}, {"branch": 2, "at": "q = (0, 1/17, 0)", "equivalent_wavevectors": 2, "frequency_cm-1": 12, "speed_km_per_s": 2.2, "lifetime_ps": 51, "percent_of_heat": 1.5}, {"branch": 3, "at": "q = (0, 0, 1/5)", "equivalent_wavevectors": 2, "frequency_cm-1": 21, "speed_km_per_s": 3.0, "lifetime_ps": 21, "percent_of_heat": 1.3}], "heat_capacity_weighted_anharmonic_linewidth_percent_of_frequency": 4.5, "cubic_forces_at_classical_thermal_displacements_percent_of_harmonic": 27, "four_phonon_percent_of_heat_carrying_phonons_scattering": 14, "tunnelling_percent_of_conductivity": 10}, "structure": {"cell": {"a": 10.049, "b": 3.452, "c": 10.523, "beta": 107.21}, "sites": [["V", "2e", 0.0192, 0.25, 0.3222], ["V", "2e", 0.3596, 0.25, 0.7689], ["Se", "2e", 0.1209, 0.25, 0.5908], ["Se", "2e", 0.4434, 0.25, 0.1359], ["Se", "2e", 0.5494, 0.25, 0.3656], ["Se", "2e", 0.7718, 0.25, 0.1417], ["Se", "2e", 0.7829, 0.25, 0.6432], ["Se", "2e", 0.9445, 0.25, 0.8483]], "relaxed_in": "r²SCAN+rVV10", "starting_structure": "a guess, made by putting other elements into another crystal's structure, and relaxing or resizing it with learned potentials"}, "ground_state": {"method": "r²SCAN+rVV10", "program": "dft", "energy_above_hull_meV_per_atom": 48, "magnetic_order": "antiferromagnetic"}, "notes_on_the_results": {"notes": ["The direction of the lowest principal value lies 23° from a.", "The forces are those of the antiferromagnetic state that was calculated, at 0 K. Its spins then have less symmetry than the crystal, so the fit averages the force constants over their domains, and misses the harmonic forces by 2.1%. Heat that the spins carry is left out, and so is their scattering of phonons. That scattering would lower the lattice's part, above all where the spins are disordered.", "In r²SCAN+rVV10 the crystal has no gap, or one of under 0.1 eV. Heat that electrons carry, which is most of a good metal's, is left out, and so is their scattering of phonons. In our test, InAs, InSb and black phosphorus, whose calculated gaps are under 0.1 eV, came within 13% of their measured conductivities. Cu, TiC and θ-TaN came within 15% of the lattice's part in published calculations that have that scattering, but W was 4 times as high. Al was about 2 to 3.5 times as high as published even without it. TiN, HfN, TaC and NbC, which were checked for their high values, were 4 to 9 times as high as published lattice parts.", "The conductivity would be 17% higher without four-phonon scattering, and 5% lower in the relaxation-time approximation.", "Our own correction for the longest sound waves, which phono3py's mesh samples poorly, gives 10% of the conductivity.", "The grains' walls are taken to scatter every phonon. The conductivity in grains includes 0.16 W/(m K) of tunnelling, which was calculated again with the walls' scattering added to the modes' widths. The values by axis within one grain include tunnelling.", "Tunnelling isn't calculated again for the mean values without four-phonon scattering and with one isotope of each element, but is held at 0.16 W/(m K).", "By the fitted force constants, the lowest optical mode at Γ is 35 cm⁻¹, with 86% of its kinetic energy on Se (23% on Se2 and 19% on Se6) and 14% on V; and the lowest mode of the waves that double the cell, at q = (0, 0, 1/2), is 12 cm⁻¹, moving the atoms mostly along a, with 82% of its kinetic energy on Se (15% on Se5 and 14% on Se1) and 18% on V. Under 40 cm⁻¹ the fit can be off by tens of cm⁻¹, and can hide a weak instability. A mode can be low because its atoms are heavy, so these shares needn't show which atom is held most loosely.", "At 600 K its phonons are strongly damped. Heat then also shifts their frequencies, which is left out, and can change the value by a third or more.", "A separate calculation of its harmonic spectrum, by frozen waves, found no imaginary mode at its own wavevectors.", "The remaining notes are on the crystal's structure and ground state.", "In its magnetic order, a distortion shifts atoms by up to 0.01 Å, which is averaged out in the structure that is given."]}, "run_times": {"this_property": ["Drawing of randomly displaced supercells: 2 s on 4 vCPUs (Intel Xeon).", "r²SCAN+rVV10 single point, 50 runs (spin-polarised): from 2.5 min (96 atoms, 12 k-points) to 12 min (160 atoms, 18 k-points) on 16 vCPUs, summing to 4.3 h.", "phono3py and FourPhonon, phonon Boltzmann transport with three-phonon scattering and randomly sampled four-phonon processes, after a fit of force constants to given forces (16 atoms, 425 three-phonon q-points): 5.2 min on 16 vCPUs (AMD EPYC).", "Together these used 70 vCPU-hours."]}}